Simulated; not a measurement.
{"formula": "Cs3Sn2I2Cl5", "space_group": "I4/mmm", "property": "phonon spectrum", "method": {"name": "harmonic phonons by finite displacements in r²SCAN+rVV10", "program": "Our DFT code for the forces and phonopy 4.13 for the interpolation, with our own scripts for the force constants and sums", "known_error": "In our tests of r²SCAN, 11 of 136 crystals with a measured structure had an imaginary mode, and in 7 crystals whose lowest mode was at 20i to 73i cm⁻¹, VASP's lay within 9 cm⁻¹ of it."}, "notes": ["The force constants are from frozen waves at 4 distinct wavevectors, on a superlattice that is at least 11 Å across.", "The LO–TO splitting is from Born charges and ε∞ found by perturbation theory in our DFT code with r²SCAN.", "The optical frequencies at Γ are without the shift of the longitudinal modes.", "The zone's boundary is listed only where a wave doubles the cell.", "The dispersion's lines are in the reciprocal axes of the conventional cell, and run from Γ up to the wave that doubles the primitive cell. A point with * is interpolated, which is least sure for the lowest branches, and can make a real mode imaginary. At ζ = 0 the longitudinal modes have their shift for that direction.", "A negative frequency is an imaginary one.", "Wavevectors q are in the reciprocal axes of the conventional cell.", "The values leave out spin–orbit coupling.", "The remaining notes are on the crystal's structure and ground state.", "The gap of a halide in r²SCAN+rVV10 is typically 25 to 35% too narrow, by our tests.", "With spin–orbit coupling a gap in r²SCAN+rVV10 is usually too narrow, so it needn't be nearer the real one than the gap without."], "caution": "Some of these results are doubtful; see the notes after them.", "values": {"has_imaginary_modes": true, "most_imaginary_frequency_cm-1": -45, "most_imaginary_at": "Γ", "highest_frequency_cm-1": 243, "optical_frequencies_at_gamma_cm-1": [-45, -45, -42, -42, 20, 20, 31, 31, 47, 47, 48, 49, 49, 52, 54, 54, 56, 56, 60, 63, 64, 72, 72, 77, 81, 82, 82, 82, 82, 83, 100, 148, 195], "highest_longitudinal_frequency_at_gamma_cm-1": 231, "frequencies_at_zone_boundary_cm-1": {"q = (0, 0, 1)": [-45, -45, -42, -42, 8, 8, 18, 18, 30, 31, 31, 38, 46, 48, 48, 48, 48, 55, 55, 56, 56, 58, 72, 72, 72, 73, 77, 81, 82, 82, 82, 82, 86, 130, 149, 230], "q = (1/2, 0, 1/2)": [-38, -34, 26, 31, 35, 36, 37, 38, 40, 41, 42, 43, 43, 46, 48, 56, 56, 59, 63, 69, 74, 75, 76, 76, 78, 79, 80, 83, 97, 102, 126, 135, 143, 176, 234, 235], "q = (1/2, 1/2, 0)": [25, 27, 29, 31, 33, 34, 36, 37, 38, 40, 40, 41, 47, 52, 53, 56, 57, 57, 72, 81, 81, 86, 97, 97, 107, 111, 119, 130, 130, 134, 134, 171, 210, 211, 242, 243]}, "dispersion_cm-1": {"(ζ, 0, 0)": {"ζ = 0": [-45, -42, -42, 0, 0, 0, 20, 20, 26, 31, 42, 47, 48, 49, 49, 52, 54, 54, 56, 56, 60, 63, 64, 66, 72, 75, 77, 81, 82, 82, 82, 83, 100, 148, 195, 202], "ζ = 1/2*": [-38, -34, 27, 31, 33, 36, 37, 38, 40, 41, 42, 43, 43, 46, 49, 55, 56, 59, 63, 69, 74, 76, 76, 76, 78, 79, 80, 83, 97, 102, 126, 135, 143, 176, 234, 235], "ζ = 1": [-45, -45, -42, -42, 8, 8, 18, 18, 30, 31, 31, 38, 46, 48, 48, 48, 48, 55, 55, 56, 56, 58, 72, 72, 72, 73, 77, 81, 82, 82, 82, 82, 86, 130, 149, 230]}, "(ζ, ζ, 0)": {"ζ = 0": [-45, -42, -42, 0, 0, 0, 20, 20, 26, 31, 42, 47, 48, 49, 49, 52, 54, 54, 56, 56, 60, 63, 64, 66, 72, 75, 77, 81, 82, 82, 82, 83, 100, 148, 195, 202], "ζ = 1/4*": [21, 23, 27, 30, 33, 36, 38, 43, 43, 44, 45, 50, 51, 54, 55, 57, 60, 61, 73, 73, 78, 83, 85, 86, 92, 94, 100, 106, 107, 111, 131, 139, 143, 153, 208, 214], "ζ = 1/2": [25, 27, 29, 31, 33, 34, 36, 37, 38, 40, 40, 41, 47, 52, 53, 56, 57, 57, 72, 81, 81, 86, 97, 97, 107, 111, 119, 130, 130, 134, 134, 171, 210, 211, 242, 243]}, "(0, 0, ζ)": {"ζ = 0": [-45, -45, -42, -42, 0, 0, 0, 20, 20, 31, 31, 47, 47, 49, 49, 50, 52, 54, 54, 56, 56, 60, 64, 72, 72, 76, 77, 81, 82, 82, 82, 82, 83, 133, 148, 231], "ζ = 1/2*": [-45, -45, -42, -42, 5, 5, 17, 19, 19, 31, 31, 46, 48, 48, 48, 48, 51, 54, 54, 56, 56, 56, 69, 72, 72, 75, 77, 81, 82, 82, 82, 82, 85, 132, 148, 231], "ζ = 1": [-45, -45, -42, -42, 8, 8, 18, 18, 30, 31, 31, 38, 46, 48, 48, 48, 48, 55, 55, 56, 56, 58, 72, 72, 72, 73, 77, 81, 82, 82, 82, 82, 86, 130, 149, 230]}}, "density_of_states": {"bin_width_cm-1": 20, "percent_of_modes": [1, 19, 27, 15, 14, 5, 7, 1, 2, 1, 2, 3, 0], "percent_imaginary": 1.5}, "mean_frequency_cm-1": null, "zero_point_energy_meV_per_atom": null, "vibrational_entropy_J_per_K_mol_atoms": null, "isochoric_heat_capacity_J_per_K_mol_atoms": null}, "structure": {"cell": {"a": 5.537, "c": 29.621}, "sites": [["Cs", "2a", 0, 0, 0], ["Cs", "4e", 0, 0, 0.171], ["Sn", "4e", 0, 0, 0.4066], ["I", "4e", 0, 0, 0.3001], ["Cl", "2b", 0, 0, 0.5], ["Cl", "8g", 0, 0.5, 0.0882]], "relaxed_in": "r²SCAN+rVV10", "starting_structure": "a calculated one from the Alexandria database"}, "ground_state": {"method": "r²SCAN+rVV10", "program": "our DFT code", "energy_above_hull_meV_per_atom": 8, "magnetic_order": "none"}, "notes_on_the_results": {"notes": ["There are imaginary modes at 3 of the 4 wavevectors that were calculated. The lowest calculated mode is 45i cm⁻¹ at Γ. It has 91% of its kinetic energy on Cl, and moves the atoms mostly perpendicular to c. Cl moves furthest. So the crystal would distort at 0 K, unless zero-point motion prevents it. Heat can make such a structure stable, which harmonic phonons can't show.", "The sums over the modes don't count as values, since they need every mode to be real. With every imaginary mode, which is 1.5% of all, taken as a real one of the same size, the sums over the zone give a mean frequency of 77 cm⁻¹, a zero-point energy of 14.4 meV per atom, and at 298 K an entropy of 54.3 and a heat capacity of 24.5 J/(K·mol of atoms)."]}, "run_times": {"this_property": ["Our DFT code, r²SCAN+rVV10 single point (12 atoms, 72 k-points): 28 s on 4 vCPUs (Intel Xeon).", "Our DFT code, r²SCAN+rVV10 single point, 37 runs: from 13 s (12 atoms, 72 k-points) to 73 s (24 atoms, 36 k-points) on 16 vCPUs (Intel Xeon), summing to 18 min.", "Our DFT code, r²SCAN DFPT permittivity and Born charges with their ground state (12 atoms, 64 k-points, 512-point k-mesh for the density and further k-points of its own for the field's response): 2.8 min on 16 vCPUs (Intel Xeon).", "phonopy, phonon spectrum and thermal properties from given force constants (12 atoms): 5 s on 4 vCPUs (Intel Xeon).", "phonopy, phonon density of states from given force constants (12 atoms): 2 s on 4 vCPUs (Intel Xeon).", "phonopy, phonon dispersion from given force constants (12 atoms): 1 s on 4 vCPUs (Intel Xeon).", "Together these used 5.5 vCPU-hours."]}}